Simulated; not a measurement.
{"formula": "LaAgZnIn", "space_group": "F-43m", "property": "Bader charges", "method": {"name": "r²SCAN, with Bader's analysis of the density", "program": "our DFT code", "known_error": "In our tests on over 100 crystals, our DFT code's and VASP's mean charges of an element differed by 0.01 e in the median, and by about 0.3 e at most, in perchlorates, where our DFT code's match a calculation with all the electrons."}, "notes": ["A Bader charge is not an oxidation state: in a salt it's usually smaller, and in an alloy it also counts how the atoms share the space.", "Our own script averages the atoms' charges, and gives any maximum of the density on a bond between two like atoms of a non-metal or metalloid to those atoms.", "Electrons between the atoms, as in an electride, count as an atom's unless the density has a maximum there."], "structure": {"cell": {"a": 7.127}, "sites": [["La", "4a", 0, 0, 0], ["Ag", "4c", 0.25, 0.25, 0.25], ["Zn", "4d", 0.75, 0.75, 0.75], ["In", "4b", 0.5, 0.5, 0.5]], "relaxed_in": "r²SCAN", "starting_structure": "a calculated one from the Alexandria database"}, "values": {"mean_charges_e": {"La": 1.36, "Ag": -0.7, "Zn": -0.43, "In": -0.22}, "mean_basin_volumes_Å3": {"La": 22.1, "Ag": 23.2, "Zn": 20.4, "In": 24.9}}, "ground_state": {"method": "r²SCAN", "program": "our DFT code", "energy_above_hull_meV_per_atom": 49, "magnetic_order": "none"}, "run_times": {"this_property": ["Our DFT code, r²SCAN single point with Bader charges (4 atoms, 13×13×13 k-mesh): 16 s on 4 vCPUs (AMD EPYC)."]}}